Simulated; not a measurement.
{"series": "Loss of Me from MMe2(Me-amd) as a radical, in the gas", "what_changes": "the central atom, M", "about": "These values are gathered from the members' own records, and the series may have further members that aren't given here. A pair of members is compared in the methods that have both. The methods disagree on it if two put it in opposite orders, each by more than any stated margin, and it's otherwise too close to tell if one is within that margin. Signs are counted likewise. A percentage is null where the mean size is within the margin. Agreement between methods doesn't show that they're right.", "quantities": [{"quantity": "the reaction's enthalpy at 298 K, in kJ/mol", "methods_and_checks": ["Single points, in Gaussian bases, on PBE0-D3(BJ) structures, with shared vibrational and spin–orbit terms. CCSD(T) is in a triple-zeta basis, with MP2's correction to quadruple zeta. A member may never have been made. The check that follows covers only the members that are marked as within it. On 36 measured main-group bond enthalpies (nearly all to H, halogens or alkyls, and none of them to Ga or In), ωB97M-V is off by a mean of 10 kJ/mol (3.1%), and passes the marks that were set beforehand."], "members": [{"member": "BMe2(Me-amd)", "ωB97M-V": 338.7, "PBE0-D3(BJ)": 326.1, "r²SCAN-D4": 310.1, "ωB97M(2)": 344.5, "CCSD(T)": 337.2}, {"member": "AlMe2(Me-amd)", "ωB97M-V": 370.6, "PBE0-D3(BJ)": 343.0, "r²SCAN-D4": 328.5, "ωB97M(2)": 362.1, "CCSD(T)": 353.9}, {"member": "GaMe2(Me-amd)", "ωB97M-V": 326.6, "PBE0-D3(BJ)": 315.5, "r²SCAN-D4": 298.7, "ωB97M(2)": 328.9, "CCSD(T)": 327.0}, {"member": "InMe2(Me-amd)", "ωB97M-V": 277.5, "PBE0-D3(BJ)": 264.5, "r²SCAN-D4": 245.3, "ωB97M(2)": 277.0, "CCSD(T)": 273.1}], "agreement": {"margin": 4.0, "all methods": {"on_each_member's_sign": {"agree": 4, "disagree": 0}, "on_each_pair's_order": {"agree": 6, "disagree": 0}}, "PBE0-D3(BJ) against ωB97M-V": {"on_each_member's_sign": {"agree": 4, "disagree": 0}, "on_each_pair's_order": {"agree": 6, "disagree": 0}, "mean_difference": -16.1, "mean_absolute_difference_as_percent_of_the_mean_size": 4.9, "mean_absolute_difference_in_changes_between_members_as_percent_of_their_mean_size": 17.1}, "r²SCAN-D4 against ωB97M-V": {"on_each_member's_sign": {"agree": 4, "disagree": 0}, "on_each_pair's_order": {"agree": 6, "disagree": 0}, "mean_difference": -32.7, "mean_absolute_difference_as_percent_of_the_mean_size": 10.0, "mean_absolute_difference_in_changes_between_members_as_percent_of_their_mean_size": 15.9}, "ωB97M(2) against ωB97M-V": {"on_each_member's_sign": {"agree": 4, "disagree": 0}, "on_each_pair's_order": {"agree": 6, "disagree": 0}, "mean_difference": -0.225, "mean_absolute_difference_as_percent_of_the_mean_size": 1.3, "mean_absolute_difference_in_changes_between_members_as_percent_of_their_mean_size": 15.7}, "CCSD(T) against ωB97M-V": {"on_each_member's_sign": {"agree": 4, "disagree": 0}, "on_each_pair's_order": {"agree": 6, "disagree": 0}, "mean_difference": -5.55, "mean_absolute_difference_as_percent_of_the_mean_size": 1.8, "mean_absolute_difference_in_changes_between_members_as_percent_of_their_mean_size": 18.6}}}, {"quantity": "the length of the bond that breaks, in Å", "methods_and_checks": ["Relaxed in PBE0-D3(BJ), in the DFT code. On 33 measured gas-phase bond lengths, PBE0-D3(BJ) is off by a mean of 0.009 Å (0.5%), and passes the marks that were set beforehand."], "members": [{"member": "BMe2(Me-amd)", "PBE0-D3(BJ)": 1.599}, {"member": "AlMe2(Me-amd)", "PBE0-D3(BJ)": 1.963}, {"member": "GaMe2(Me-amd)", "PBE0-D3(BJ)": 1.962}, {"member": "InMe2(Me-amd)", "PBE0-D3(BJ)": 2.154}]}]}